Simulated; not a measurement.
{"material": "amorphous As₄₉Se₅₁", "family": "selector and phase-change alloys", "design": {"base": "Se", "second": "As", "second_percent": 49, "third": null, "third_percent": 0, "fourth": null, "fourth_percent": 0}, "nominal_atomic_percent": {"As": 49.0, "Se": 51.0}, "method": "One cell of this glass, which learned potentials quenched from the melt and DFT then relaxed. One cell's values scatter about the glass's. The melts were cooled under a load, which was chosen to bring six trial glasses near their measured densities. So fast a quench leaves more disorder than a real glass has, and the composition may really crystallise or unmix. VASP then calculated the cells in r²SCAN+rVV10 at one k-point, without spin. A cell counts as relaxed if no force is over 0.15 eV/Å. A learned potential proposes how the ions follow a strain or a field, and directions in which it slides are pinned. That can leave one cell's modulus a fifth too high. The moduli are Voigt's averages, an upper bound. Neighbours are counted within 0.4 Å of the sum of their covalent radii but not across four-membered rings, and their means are over the atoms. The mean bond length averages each kind of bond's median. The formation energy is from the elements' crystals and molecules, whose runs had their own cutoff and k-meshes, with no correction. The electrons' responses are plain r²SCAN's. The spectrum is of independent electrons on a finer mesh, with the empty bands raised by HSE06's shift. Tauc's line is fitted where α is 100,000 to 400,000 per cm. The index is at 1550 nm, from that spectrum alone. The index leaves out the defects' absorption, below the Tauc gap or under 0.25 eV in r²SCAN. A nearly gapless cell's index can be a fifth from the others'.", "check_against_measurements": {"summary": "Against measurements on chalcogenide films and glasses, this method's mean error, and its root-mean-square error in a change, were: density 3% low and 4% (32 cases, and 1 with no value); Young's modulus 14% low and 20% (32 cases); index 7% high and 11% (18 cases); dielectric constant κ 4% high and 24% (8 cases, and 2 with no value); Tauc gap 22% low and 29% (27 cases). Over amorphous materials of all sorts, they were 1% high and 2% for 50 bond lengths, and 1% high and 13% for 53 coordination numbers. Between like materials the Tauc gap did no better than predicting no change. There were too few cases to judge dielectric constant κ. No formation energy or thermal conductivity was compared.", "properties": {"density": {"bar": "met", "least_change_taken_as_resolved": "10%"}, "Young's modulus": {"bar": "missed, with an error in a change of 20%, against a bar of 13% and 44% for predicting no change", "least_change_taken_as_resolved": "22%"}, "refractive index": {"bar": "missed, with an error in a change of 11%, against a bar of 3.5% and 22% for predicting no change", "least_change_taken_as_resolved": "13%"}, "mean bond length": {"bar": "missed, with an error in a change of 2.7% among films, against a bar of 2% and 22% for predicting no change", "least_change_taken_as_resolved": "4%"}, "mean coordination number": {"bar": "missed, with an error in a change of 13% (15% among films), against a bar of 10% and 69% for predicting no change", "least_change_taken_as_resolved": "17%"}}, "failed": {"Tauc gap, between like materials": "an error in a change of 29%, against a bar of 9% and 24% for predicting no change"}}, "atoms_in_the_cell": {"As": 48, "Se": 50}, "density_g_per_cm3": 4.509, "youngs_modulus_gpa": 16.805, "mean_coordination": 2.49, "mean_bond_length_angstrom": 2.438, "formation_energy_ev_per_atom": -0.02, "static_dielectric_constant": 11.784, "refractive_index": 3.009, "tauc_gap_ev": 1.443, "bulk_modulus_gpa": 14.454, "shear_modulus_gpa": 6.433, "electronic_dielectric_constant": 8.405, "hse06_gap_between_levels_at_gamma_ev": 1.034, "failures": [], "structure_from_the_learned_potential": {"cubic_cell_side_angstrom": 14.048, "positions_angstrom": {"As": [[0.847, 2.787, 5.939], [4.149, 9.402, 12.628], [3.37, 8.729, 3.628], [12.53, 10.732, 6.053], [11.045, 12.508, 0.887], [9.343, 11.733, 11.769], [13.506, 4.924, 1.199], [0.877, 8.04, 12.59], [11.949, 7.565, 5.214], [5.404, 2.586, 7.038], [1.977, 7.529, 0.766], [5.089, 0.878, 10.498], [9.015, 1.321, 10.923], [4.872, 10.441, 7.998], [13.701, 13.148, 3.522], [1.916, 9.143, 7.158], [6.484, 10.927, 9.816], [6.21, 10.68, 4.451], [12.371, 3.307, 3.691], [7.805, 0.092, 7.946], [6.987, 7.793, 12.086], [2.052, 9.799, 1.754], [4.096, 5.838, 5.747], [0.675, 4.366, 12.164], [6.135, 2.593, 1.323], [5.897, 5.949, 10.789], [6.721, 9.543, 6.611], [9.085, 6.373, 12.086], [13.98, 5.823, 8.185], [2.234, 0.847, 8.438], [11.551, 13.847, 4.673], [11.514, 11.212, 10.668], [8.572, 12.905, 5.954], [4.265, 13.77, 1.957], [10.306, 5.244, 6.886], [6.269, 5.642, 2.809], [8.139, 8.091, 1.157], [13.241, 0.28, 10.307], [12.285, 8.848, 12.949], [2.162, 13.717, 12.655], [12.581, 11.256, 2.364], [9.515, 1.409, 1.23], [9.94, 10.563, 13.862], [7.239, 3.366, 13.19], [11.559, 3.314, 9.232], [8.706, 8.266, 3.603], [10.527, 6.55, 3.417], [12.669, 5.344, 6.09]], "Se": [[13.83, 2.449, 9.355], [12.121, 5.621, 9.78], [2.141, 0.384, 0.889], [8.089, 5.049, 10.34], [7.788, 10.463, 0.855], [11.976, 1.954, 5.671], [10.216, 13.884, 12.411], [11.899, 1.699, 1.889], [10.229, 7.648, 6.897], [9.175, 13.269, 2.152], [0.976, 13.034, 9.353], [9.569, 4.76, 4.643], [1.976, 9.956, 11.713], [10.738, 2.952, 11.468], [8.768, 4.988, 0.02], [5.846, 7.411, 1.227], [5.436, 3.016, 9.434], [11.869, 12.882, 6.862], [2.597, 4.358, 6.869], [7.795, 8.902, 10.108], [8.057, 2.432, 2.815], [4.268, 1.476, 3.424], [13.938, 0.51, 12.615], [5.246, 4.614, 12.709], [6.139, 4.817, 6.605], [4.074, 10.577, 0.705], [4.322, 13.721, 8.508], [6.855, 7.184, 4.602], [3.818, 10.851, 4.67], [7.754, 2.075, 6.625], [1.559, 4.151, 0.372], [0.499, 11.498, 5.03], [3.893, 8.243, 8.293], [11.394, 8.774, 10.745], [5.941, 0.491, 0.257], [12.958, 11.153, 12.628], [0.007, 8.249, 8.319], [0.761, 2.888, 3.541], [1.833, 6.294, 11.247], [12.683, 5.411, 13.012], [5.244, 11.369, 11.809], [3.057, 1.658, 11.534], [6.323, 12.972, 5.111], [14.003, 7.186, 1.965], [11.048, 10.653, 4.109], [8.699, 10.76, 7.117], [1.935, 0.66, 6.044], [4.004, 5.111, 3.406], [9.978, 0.316, 8.951], [1.599, 7.909, 5.097]]}}, "structure_relaxed_by_dft": {"cubic_cell_side_angstrom": 14.058, "positions_angstrom": {"As": [[0.876, 2.684, 5.975], [4.226, 9.444, 12.675], [3.355, 8.766, 3.672], [12.442, 10.629, 5.907], [11.058, 12.505, 0.816], [9.256, 11.715, 11.771], [13.63, 4.92, 1.266], [0.937, 8.121, 12.58], [11.915, 7.513, 5.257], [5.281, 2.57, 7.054], [2.006, 7.56, 0.742], [5.106, 1.022, 10.585], [9.037, 1.316, 10.839], [4.802, 10.421, 8.073], [13.698, 13.139, 3.463], [1.918, 9.164, 7.194], [6.515, 10.921, 9.812], [6.144, 10.723, 4.495], [12.362, 3.244, 3.749], [7.821, 0.069, 7.916], [7.117, 7.855, 12.132], [2.064, 9.835, 1.764], [4.051, 5.887, 5.741], [0.748, 4.442, 12.169], [6.153, 2.653, 1.283], [5.966, 6.031, 10.843], [6.659, 9.529, 6.65], [9.177, 6.374, 12.126], [13.995, 5.905, 8.235], [2.276, 0.785, 8.459], [11.547, 13.863, 4.605], [11.394, 11.187, 10.582], [8.571, 12.879, 5.931], [4.319, 13.817, 1.994], [10.322, 5.215, 7.01], [6.182, 5.618, 2.798], [8.146, 8.092, 1.202], [13.275, 0.328, 10.308], [12.368, 8.842, 12.855], [2.186, 13.75, 12.701], [12.607, 11.231, 2.283], [9.54, 1.403, 1.226], [9.918, 10.54, 13.863], [7.289, 3.377, 13.131], [11.652, 3.33, 9.272], [8.7, 8.214, 3.666], [10.506, 6.441, 3.479], [12.67, 5.321, 6.156]], "Se": [[13.938, 2.483, 9.388], [12.198, 5.62, 9.897], [2.154, 0.37, 0.935], [8.142, 5.078, 10.367], [7.804, 10.481, 0.915], [12.036, 1.868, 5.741], [10.2, 13.862, 12.345], [11.922, 1.647, 1.942], [10.219, 7.617, 6.97], [9.211, 13.271, 2.145], [0.94, 13.016, 9.345], [9.519, 4.695, 4.779], [2.047, 10.034, 11.75], [10.755, 2.935, 11.476], [8.761, 5.02, 0.061], [5.843, 7.453, 1.265], [5.365, 3.128, 9.42], [11.795, 12.754, 6.764], [2.504, 4.437, 6.832], [7.811, 8.879, 10.045], [8.067, 2.41, 2.8], [4.334, 1.573, 3.39], [13.959, 0.476, 12.647], [5.272, 4.606, 12.695], [6.075, 4.767, 6.501], [4.112, 10.639, 0.734], [4.401, 13.748, 8.646], [6.84, 7.15, 4.621], [3.738, 10.922, 4.685], [7.61, 2.022, 6.571], [1.671, 4.233, 0.368], [0.43, 11.417, 4.925], [3.848, 8.203, 8.334], [11.318, 8.74, 10.731], [5.941, 0.542, 0.223], [12.926, 11.168, 12.492], [14.02, 8.341, 8.335], [0.743, 2.818, 3.58], [1.873, 6.391, 11.217], [12.777, 5.388, 13.083], [5.378, 11.384, 11.861], [3.017, 1.698, 11.556], [6.293, 13.015, 5.154], [0.012, 7.217, 2.004], [10.98, 10.616, 3.934], [8.69, 10.717, 7.066], [2.101, 0.619, 6.042], [3.877, 5.216, 3.37], [10.02, 0.428, 8.84], [1.568, 7.921, 5.129]]}}, "run_times": ["melt and quench on a learned NEP in LAMMPS, and an anneal on PET-MAD-S 1.6, 6 runs (98 to 102 atoms): 690 to 1,155 s each on 4 vCPUs (AMD EPYC).", "r²SCAN+rVV10 relaxation in VASP, 6 runs (98 to 102 atoms): 439 to 1,670 s each on 16 vCPUs (AMD EPYC, Intel Xeon).", "r²SCAN response to a field in VASP, 4 runs (98 to 102 atoms): 1,328 to 3,467 s each on 16 vCPUs (AMD EPYC).", "r²SCAN+rVV10 force constants in VASP, 4 runs (98 to 102 atoms): 417 to 703 s each on 16 vCPUs (AMD EPYC, Intel Xeon).", "r²SCAN+rVV10 elastic constants in VASP, 6 runs (98 to 102 atoms): 652 to 1,310 s each on 16 vCPUs (AMD EPYC, Intel Xeon).", "HSE06 levels in VASP, 4 runs (98 to 102 atoms): 167 to 212 s each on 16 vCPUs (AMD EPYC, Intel Xeon).", "r²SCAN optical spectrum in VASP, 4 runs (98 to 102 atoms): 366 to 846 s each on 16 vCPUs (AMD EPYC, Intel Xeon)."]}